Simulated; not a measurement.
{"formula": "BiInS2", "space_group": "R-3m", "property": "band gap", "method": {"name": "HSE06, without phonons or spin–orbit coupling, but for the values that name the coupling", "program": "dft", "known_error": "In our tests HSE06 closed several narrow gaps, of up to 0.3 eV, and an optical one of 0.75 eV. A zero can also be false where the real crystal has a lower symmetry."}, "notes": ["The calculation keeps the crystal's symmetry, so it could miss a gap that needs orbitals or charges to order, or atoms to pair.", "The change that spin–orbit coupling makes to the gap is from HSE06 made self-consistent with it.", "A gap that the coupling opens usually lies between inverted bands.", "The remaining notes are on the crystal's structure and ground state.", "The ground state's two gaps alone don't show whether spin–orbit coupling has inverted the bands."], "caution": "The crystal's structure or ground state is in some doubt; see the notes after the results.", "structure": {"cell": {"a": 4.097, "c": 21.12}, "sites": [["Bi", "3a", 0, 0, 0], ["In", "3b", 0, 0, 0.5], ["S", "6c", 0, 0, 0.2576]], "relaxed_in": "r²SCAN+rVV10", "starting_structure": "a calculated one from the Alexandria database"}, "values": {"band_gap_eV": 0.0, "band_gap_with_spin_orbit_eV": 0.27}, "ground_state": {"method": "r²SCAN+rVV10", "program": "dft", "energy_above_hull_meV_per_atom": 166, "band_gap_eV": 0.0, "band_gap_with_spin_orbit_eV": 0.19, "magnetic_order": "none"}, "notes_on_the_results": {"notes": ["The valence and conduction bands overlap, by at least 0.09 eV.", "The remaining notes are on the crystal's structure and ground state.", "Another structure of this formula, one from Alexandria in space group P2_1/m, lies 136 meV per atom below the crystal.", "The ground state's bands, in r²SCAN+rVV10, touch or overlap only slightly, and that functional can close a real gap."]}, "run_times": {"this_property": ["HSE06 single point with band energies (4 atoms, 196 k-points, bands at 7 k-points): 18 s on 16 vCPUs (AMD EPYC).", "HSE06+SOC single point with band energies, 6 runs (4 atoms, 196 k-points): from 81 s (bands at 4 k-points) to 2.0 min (bands at 15 k-points) on 16 vCPUs, summing to 11 min.", "Together these used 2.9 vCPU-hours."]}}